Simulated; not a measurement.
{"material": "amorphous SiO₂/largely crystalline HfO₂ with an oxide layer of 50% B and 50% Y", "family": "dipole layers between amorphous silica and largely crystalline hafnia", "design": {"dopant": "B", "codopant": "Y", "share": 50}, "added_cations_1e14_per_cm2": {"B": 3.63, "Y": 3.63}, "method": "Learned potentials made this structure. NEP89 quenched the two films, and PET-MAD relaxed them, and then, with every mass set to 25 u, melted the middle of the stack at 5000 K, held it at 3200 K for 4.5 ps, cooled it to 1400 K in 9 ps and then to 100 K, and relaxed it. r²SCAN at 500 eV (PAW, Γ point, dipole correction) then relaxed it for up to 12 steps, towards 0.12 eV/Å. Atoms tagged 0 stayed where the potentials put them, and those tagged 2 moved as one body. The undoped stacks' and crystalline oxides' values were calculated beforehand in the DFT code, with the same PAW files. A threshold shift is the vacuum step of a blank, which is the same stack with a layer of HfO₂, less this stack's.", "check_against_measurements": "This method missed its check: for six elements, differences between mean shifts were 0.32 V off, where 0.25 was allowed and predicting no change gives 0.44. That supports a large change's direction, and not its size. The other quantities are unchecked. No measured shift was compared for B. Measured with Y alone, in other stacks: −0.14 V for 0.1 nm of its oxide, and −0.22 V for 0.7 nm (Zheng et al., IEEE Transactions on Electron Devices, 2022).", "limits": "There is no silicon channel, gate metal or fixed charge, and the layer was put at the interface by hand. The potentials have no explicit long-range electrostatics. PET-MAD's energies favour large dipoles more than r²SCAN's do, so it probably exaggerates differences between layers. The slab's free faces can set its gap. The melt's height is fixed by an assumed volume for each oxide, which the added thickness mostly repeats.", "note": "This is one small glass. Its step scatters from glass to glass by 0.6 to 1.2 V, depending on the layer, so only the mean of many is a prediction. A state's shares are as the DFT code divides it among the atoms, and another division would give other shares.", "zero_of_the_shifts": "The blank only adds HfO₂ to HfO₂, which should shift nothing, yet its vacuum step lies 0.26 ± 0.05 V from that of the stack with no layer, for an unknown cause. So the zero of these shifts is unsure by about that much, and those from the blank were mostly more negative than the measured ones. This layer's mean shift is negative from the blank and positive from the stack with no layer, so the calculation doesn't show which way it moves a threshold.", "threshold_shift_of_all_cells_V": {"mean": -0.194, "standard_error": 0.08, "cells": 128, "mean_from_the_stack_with_no_layer": 0.071}, "r2SCAN": {"vacuum_step_hafnia_less_silica_eV": -1.341, "slab_gap_eV": 3.995, "highest_filled_state_shares": {"O": 0.92, "Si": 0.02, "Hf": 0.0, "Y": 0.04, "B": 0.02}, "lowest_empty_state_shares": {"O": 0.41, "Si": 0.0, "Hf": 0.57, "Y": 0.01, "B": 0.0}, "threshold_shift_V": -0.517, "largest_force_left_eV_per_angstrom": 0.147, "dopants": {"B": {"effective_coordination_number": 2.97, "oxygen_bond_angstrom": 1.362, "share_of_its_oxygens_on_Si": 0.67, "share_of_its_oxygens_on_Hf": 0.25}, "Y": {"effective_coordination_number": 4.81, "oxygen_bond_angstrom": 2.24, "share_of_its_oxygens_on_Si": 0.19, "share_of_its_oxygens_on_Hf": 0.75}}, "Si_O_Si_bridges": 42, "oxygens_on_one_Si": 12, "O_O_bonds": 0}, "structure_from_the_learned_potentials": {"cell_angstrom": [10.5, 10.5, 29.0], "elements": "O O Si O Si O O O O O Si Si O O O O O O O Si O O Si O O O O O Si O O O O Si O Si O Si O O Si O O O Si O O O Si O Si Si Si Si Si O O O O O O O O O Si Si Si Si O Si O Si Hf O O O Hf Hf O O O O O O Hf Hf O O O O O O O O O O O O O O O Hf Hf O O Hf Hf O O Hf Hf O O O Hf O O Hf Hf Hf O Hf O O O O O Hf O O Hf Hf O Hf O O O O Hf Hf O O Hf Hf O O Y O B O O Y O O O O B B O Y B Y O O", "tags": "00010011011110000011101100110101000001010110010010111111110011111000000011221221212122212111122122222211211112222122112211212112221121111212111211111111111111111111", "positions_angstrom": [[3.497, 2.172, 6.278], [4.709, 10.22, 8.605], [0.591, 2.062, 8.64], [7.429, 2.576, 9.216], [2.102, 1.363, 6.288], [1.678, 7.81, 5.18], [0.756, 1.945, 10.227], [1.884, 2.169, 12.566], [9.574, 1.588, 8.296], [8.613, 0.536, 10.549], [6.902, 3.979, 9.771], [7.844, 4.682, 12.655], [7.93, 4.261, 11.034], [1.025, 2.388, 5.623], [9.637, 4.157, 6.371], [4.038, 8.484, 5.832], [7.383, 0.137, 8.247], [5.687, 0.768, 6.438], [3.501, 4.002, 11.787], [9.964, 4.985, 14.97], [10.424, 5.98, 10.165], [10.448, 8.305, 8.913], [4.652, 1.037, 9.591], [6.885, 8.628, 12.165], [1.365, 6.654, 7.561], [8.922, 6.267, 7.992], [8.243, 7.436, 10.225], [2.353, 7.824, 9.82], [2.509, 8.99, 5.938], [2.305, 0.005, 15.443], [2.26, 10.498, 5.413], [3.436, 1.506, 10.573], [4.19, 7.248, 8.209], [8.236, 1.189, 9.115], [9.948, 6.637, 5.645], [6.011, 10.142, 7.579], [7.526, 5.428, 5.951], [3.879, 7.295, 9.784], [5.747, 3.474, 6.353], [6.779, 3.857, 13.544], [4.978, 2.168, 6.892], [7.338, 6.203, 12.482], [0.524, 4.179, 11.5], [4.911, 2.234, 8.536], [9.001, 5.64, 6.5], [0.51, 8.681, 14.008], [5.216, 6.1, 6.313], [1.629, 1.094, 7.837], [0.55, 2.62, 11.686], [0.963, 3.523, 8.0], [5.258, 8.408, 12.236], [9.518, 6.997, 9.318], [5.723, 0.744, 12.3], [3.368, 2.361, 11.966], [7.997, 7.517, 11.829], [3.992, 5.787, 10.361], [4.618, 7.247, 13.092], [4.692, 1.946, 12.898], [6.573, 4.87, 8.406], [2.074, 9.091, 7.491], [5.474, 3.909, 10.562], [7.242, 0.976, 12.788], [9.462, 10.104, 12.944], [5.83, 0.843, 10.685], [8.736, 0.777, 12.143], [6.244, 4.941, 6.799], [4.938, 7.596, 6.841], [1.471, 7.997, 8.486], [6.199, 8.6, 7.113], [1.042, 6.544, 5.962], [1.518, 5.007, 5.678], [0.704, 3.779, 6.398], [8.145, 2.558, 16.759], [4.896, 9.935, 12.746], [6.297, 6.531, 22.005], [9.797, 4.008, 21.815], [6.274, 10.093, 19.589], [8.047, 5.415, 22.297], [8.043, 9.294, 23.751], [7.83, 5.385, 20.098], [6.297, 4.006, 21.813], [5.978, 0.289, 17.783], [2.797, 6.53, 22.006], [8.2, 8.45, 15.932], [4.546, 5.416, 22.297], [1.045, 0.168, 22.283], [8.05, 6.856, 23.817], [2.482, 3.602, 18.657], [9.796, 1.287, 21.997], [4.39, 0.246, 20.239], [4.683, 5.508, 20.14], [3.188, 5.764, 17.488], [8.734, 0.688, 17.24], [4.544, 9.295, 23.754], [4.547, 6.855, 23.82], [0.821, 5.184, 20.089], [6.294, 9.259, 21.801], [4.545, 4.042, 23.766], [9.797, 6.533, 21.995], [4.545, 1.6, 23.811], [9.797, 9.262, 21.799], [6.298, 8.005, 23.387], [6.237, 4.187, 18.848], [6.948, 1.492, 15.432], [2.797, 9.256, 21.8], [3.894, 0.236, 16.529], [9.702, 4.051, 19.788], [10.446, 2.382, 19.29], [4.882, 8.37, 19.46], [1.046, 5.416, 22.296], [9.797, 8.003, 23.382], [1.047, 4.042, 23.768], [1.046, 1.599, 23.813], [10.411, 8.235, 16.783], [2.797, 8.005, 23.388], [2.796, 1.282, 21.995], [2.981, 0.806, 18.243], [5.522, 3.191, 14.96], [9.797, 2.749, 23.395], [6.296, 2.748, 23.393], [1.319, 10.492, 20.12], [2.9, 9.271, 19.48], [8.045, 4.041, 23.769], [7.469, 8.531, 19.117], [2.795, 4.006, 21.812], [4.02, 2.178, 15.92], [2.146, 7.497, 19.524], [4.545, 0.166, 22.281], [1.042, 6.854, 23.817], [6.296, 1.283, 21.999], [1.532, 8.723, 15.683], [3.192, 2.081, 19.702], [8.046, 1.6, 23.815], [2.741, 5.631, 19.395], [8.052, 3.293, 18.655], [9.243, 4.737, 13.514], [9.46, 3.768, 15.977], [1.045, 9.294, 23.753], [7.143, 10.119, 16.249], [8.046, 0.169, 22.282], [3.08, 8.891, 17.394], [7.968, 0.446, 20.201], [6.376, 7.043, 19.728], [2.796, 2.748, 23.391], [4.813, 8.25, 10.664], [4.987, 2.779, 19.396], [2.599, 3.94, 16.388], [6.35, 3.668, 16.783], [0.645, 5.536, 11.257], [6.077, 6.097, 18.023], [9.685, 2.078, 12.374], [9.842, 0.323, 19.203], [9.414, 6.396, 15.597], [4.144, 4.638, 14.938], [2.818, 7.333, 15.204], [9.41, 7.778, 12.555], [4.358, 4.599, 10.858], [9.333, 7.69, 16.111], [5.32, 9.342, 15.816], [2.889, 5.982, 13.494], [9.985, 8.851, 13.166], [4.483, 7.311, 16.602], [1.428, 6.277, 12.022], [1.097, 4.852, 14.953]]}, "structure_after_r2SCAN": {"cell_angstrom": [10.5, 10.5, 29.0], "elements": "O O Si O Si O O O O O Si Si O O O O O O O Si O O Si O O O O O Si O O O O Si O Si O Si O O Si O O O Si O O O Si O Si Si Si Si Si O O O O O O O O O Si Si Si Si O Si O Si Hf O O O Hf Hf O O O O O O Hf Hf O O O O O O O O O O O O O O O Hf Hf O O Hf Hf O O Hf Hf O O O Hf O O Hf Hf Hf O Hf O O O O O Hf O O Hf Hf O Hf O O O O Hf Hf O O Hf Hf O O Y O B O O Y O O O O B B O Y B Y O O", "tags": "00010011011110000011101100110101000001010110010010111111110011111000000011221221212122212111122122222211211112222122112211212112221121111212111211111111111111111111", "positions_angstrom": [[3.497, 2.172, 6.278], [4.709, 10.22, 8.605], [0.591, 2.062, 8.64], [7.432, 2.576, 9.236], [2.102, 1.363, 6.288], [1.678, 7.81, 5.18], [0.754, 1.991, 10.224], [1.857, 2.21, 12.545], [9.574, 1.588, 8.296], [8.626, 0.551, 10.553], [6.901, 3.989, 9.751], [7.81, 4.86, 12.54], [7.927, 4.373, 10.957], [1.025, 2.388, 5.623], [9.637, 4.157, 6.371], [4.038, 8.484, 5.832], [7.383, 0.137, 8.247], [5.687, 0.768, 6.438], [3.43, 4.004, 11.649], [9.938, 5.118, 14.84], [10.219, 5.972, 10.176], [10.448, 8.305, 8.913], [4.631, 1.034, 9.573], [6.846, 8.8, 12.097], [1.365, 6.654, 7.561], [8.922, 6.267, 7.992], [8.126, 7.592, 10.069], [2.356, 7.824, 9.808], [2.509, 8.99, 5.938], [2.439, -0.009, 14.93], [2.26, 10.498, 5.413], [3.394, 1.476, 10.535], [4.19, 7.248, 8.209], [8.236, 1.189, 9.115], [9.948, 6.637, 5.645], [6.011, 10.142, 7.579], [7.526, 5.428, 5.951], [3.893, 7.349, 9.794], [5.747, 3.474, 6.353], [6.744, 4.026, 13.386], [4.978, 2.168, 6.892], [7.289, 6.372, 12.324], [0.572, 4.249, 11.481], [4.911, 2.234, 8.536], [9.001, 5.64, 6.5], [0.426, 8.729, 13.872], [5.216, 6.1, 6.313], [1.629, 1.094, 7.837], [0.535, 2.692, 11.667], [0.963, 3.523, 8.0], [5.24, 8.536, 12.304], [9.447, 7.058, 9.29], [5.71, 0.839, 12.257], [3.318, 2.373, 11.895], [7.933, 7.694, 11.677], [4.07, 5.884, 10.47], [4.697, 7.407, 13.29], [4.678, 2.054, 12.795], [6.573, 4.87, 8.406], [2.074, 9.091, 7.491], [5.46, 3.91, 10.519], [7.208, 1.161, 12.717], [9.362, 10.253, 13.027], [5.814, 0.852, 10.648], [8.704, 0.893, 12.133], [6.244, 4.941, 6.799], [4.938, 7.596, 6.841], [1.471, 7.997, 8.486], [6.199, 8.6, 7.113], [1.042, 6.544, 5.962], [1.518, 5.007, 5.678], [0.704, 3.779, 6.398], [8.008, 2.704, 16.586], [4.867, 10.066, 12.773], [6.176, 6.864, 21.576], [9.676, 4.341, 21.386], [6.083, 10.391, 19.213], [7.926, 5.748, 21.868], [7.921, 9.628, 23.322], [7.742, 5.783, 19.672], [6.176, 4.339, 21.384], [5.767, 0.623, 17.45], [2.675, 6.863, 21.578], [8.267, 8.568, 15.604], [4.425, 5.749, 21.868], [0.924, 0.501, 21.854], [7.928, 7.189, 23.388], [2.207, 3.802, 18.281], [9.674, 1.62, 21.568], [4.228, 0.564, 19.816], [4.621, 5.816, 19.705], [3.232, 5.886, 17.142], [8.686, 0.857, 17.006], [4.423, 9.629, 23.326], [4.425, 7.188, 23.391], [0.69, 5.485, 19.682], [6.172, 9.592, 21.373], [4.423, 4.375, 23.337], [9.675, 6.866, 21.566], [4.423, 1.933, 23.383], [9.676, 9.595, 21.371], [6.176, 8.338, 22.959], [5.994, 4.39, 18.56], [6.852, 1.614, 15.282], [2.675, 9.589, 21.372], [3.923, 0.338, 16.128], [9.566, 4.367, 19.356], [10.26, 2.658, 18.915], [4.783, 8.658, 19.264], [0.924, 5.749, 21.867], [9.676, 8.336, 22.953], [0.926, 4.375, 23.339], [0.924, 1.932, 23.385], [10.411, 8.523, 16.639], [2.675, 8.338, 22.959], [2.674, 1.616, 21.567], [2.812, 0.952, 17.738], [5.47, 3.285, 14.751], [9.675, 3.082, 22.966], [6.175, 3.082, 22.964], [1.315, 10.894, 19.707], [2.858, 9.457, 19.046], [7.924, 4.375, 23.341], [7.153, 8.905, 18.236], [2.673, 4.339, 21.383], [3.904, 2.318, 15.568], [2.058, 7.712, 19.082], [4.423, 0.5, 21.852], [0.92, 7.188, 23.388], [6.174, 1.616, 21.57], [1.552, 8.834, 15.471], [2.865, 2.194, 19.245], [7.924, 1.933, 23.387], [2.643, 5.831, 18.987], [7.804, 3.468, 18.483], [9.199, 4.96, 13.385], [9.346, 3.943, 15.845], [0.924, 9.628, 23.325], [7.151, 10.124, 16.182], [7.925, 0.502, 21.853], [3.146, 9.018, 17.004], [7.844, 0.608, 19.792], [6.299, 7.313, 19.165], [2.675, 3.082, 22.962], [4.714, 8.328, 10.762], [4.66, 3.063, 18.994], [2.554, 4.056, 16.109], [6.219, 3.831, 16.546], [0.542, 5.606, 11.207], [5.964, 6.32, 17.552], [9.651, 2.2, 12.337], [9.769, 0.554, 18.89], [9.577, 6.547, 15.542], [4.166, 4.841, 14.718], [2.609, 7.308, 14.923], [9.374, 7.997, 12.294], [4.362, 4.614, 10.816], [9.409, 7.884, 15.929], [5.396, 9.393, 15.554], [2.836, 6.024, 13.241], [9.906, 8.987, 13.068], [4.546, 7.264, 15.868], [1.304, 6.428, 11.903], [1.046, 4.87, 14.693]]}, "run_times": ["melt and quench of 2 cells with the learned potential PET-MAD, 64 runs (164 atoms): 2,114 to 5,485 s each on 4 vCPUs (AMD EPYC, Intel Xeon).", "r²SCAN relaxation, 128 runs (164 atoms): 118 to 1,173 s each on 16 vCPUs (AMD EPYC, Intel Xeon).", "HSE06 single point, 4 runs (164 atoms): 602 to 1,145 s each on 16 vCPUs (Intel Xeon)."]}